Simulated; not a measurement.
{"formula": "Mg2CuAg", "space_group": "P4/mmm", "property": "electric field gradients and quadrupole couplings", "method": {"name": "r²SCAN", "program": "dft", "known_error": "In our tests on 74 crystals, 83 quadrupole couplings of various elements lay typically 10% from the measured ones, and within 25% four times in five, though small ones can be far off."}, "notes": ["The gradients are for atoms at rest. Vzz is the tensor's principal value of largest size. A coupling is the size of eQVzz/h, for the isotope's tabulated quadrupole moment Q (Stone, IAEA, INDC(NDS)-0833, 2021)."], "caution": "Some of these results are doubtful; see the notes after them.", "values": {"sites": {"Mg": {"Vzz_1e21_V_per_m2": -0.04}, "Cu": {"Vzz_1e21_V_per_m2": -0.07, "asymmetry": 0.0, "Vzz_axis": "along c", "isotope": "63Cu", "quadrupole_coupling_size_MHz": 0.381, "highest_NQR_line_MHz": 0.19}, "Ag": {"Vzz_1e21_V_per_m2": 0.42, "asymmetry": 0.0}}}, "structure": {"cell": {"a": 4.539, "c": 3.238}, "sites": [["Mg", "2e", 0, 0.5, 0.5], ["Cu", "1a", 0, 0, 0], ["Ag", "1c", 0.5, 0.5, 0]], "relaxed_in": "r²SCAN", "starting_structure": "a calculated one from the Alexandria database"}, "ground_state": {"method": "r²SCAN", "program": "dft", "energy_above_hull_meV_per_atom": 45, "magnetic_order": "none"}, "notes_on_the_results": {"notes": ["At Cu, a coarser mesh of k-points changes the gradient by 34%.", "By Löwdin's projections, Cu's d orbitals hold 9.87 electrons, and dxy + dx²−y² − (dxz + dyz)/2 − dz² is 0.00, with z along the axis of Vzz. These counts move charge from anions to cations, so they compare only between sites with like neighbours, and to about 0.03 electron. A positive imbalance makes Vzz more positive, but uneven p orbitals, which aren't counted, often outweigh it.", "At Mg and Ag, a coarser mesh of k-points may change the gradient by up to a quarter, or by 0.04 × 10²¹ V/m² where it is small.", "At Mg the asymmetry comes out as 0.62, and 25Mg's coupling and highest NQR line as 0.177 and 0.05 MHz. Only Vzz is given as a value, and it shows only that the gradient is near zero, since in a metal so small a one may be mostly the k-mesh's noise."]}, "run_times": {"this_property": ["r²SCAN single point with electric field gradients (4 atoms, 14,994 k-points): 28 s on 16 vCPUs (Intel Xeon).", "r²SCAN single point with electric field gradients (4 atoms, 5,746 k-points): 46 s on 4 vCPUs (Intel Xeon).", "r²SCAN single point (4 atoms, 3,146 k-points): 41 s on 4 vCPUs (Intel Xeon).", "Together these used 13 vCPU-minutes."]}}